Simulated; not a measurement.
{"formula": "Tl2PbIn2Br6", "space_group": "C2/m", "property": "Bader charges", "method": {"name": "r²SCAN+rVV10, with Bader's analysis of the density", "program": "our DFT code", "known_error": "In our tests on over 100 crystals, our DFT code's and VASP's mean charges of an element differed by 0.01 e in the median, and by about 0.3 e at most, in perchlorates, where our DFT code's match a calculation with all the electrons."}, "notes": ["A Bader charge is not an oxidation state: in a salt it's usually smaller, and in an alloy it also counts how the atoms share the space.", "Our own script averages the atoms' charges, and gives any maximum of the density on a bond between two like atoms of a non-metal or metalloid to those atoms.", "The values leave out spin–orbit coupling.", "The remaining notes are on the crystal's structure and ground state.", "Without spin–orbit coupling, the gap in r²SCAN+rVV10 of a halide of Tl or Pb is typically about 10% too narrow.", "With spin–orbit coupling a gap in r²SCAN+rVV10 is usually too narrow, so it needn't be nearer the real one than the gap without."], "values": {"mean_charges_e": {"Tl": 0.67, "Pb": 1.18, "In": 0.73, "Br": -0.66}, "mean_basin_volumes_Å3": {"Tl": 32.4, "Pb": 25.2, "In": 31.7, "Br": 39.0}}, "structure": {"cell": {"a": 8.464, "b": 12.74, "c": 7.811, "beta": 105.07}, "sites": [["Tl", "4g", 0, 0.3555, 0], ["Pb", "2a", 0, 0, 0], ["In", "4h", 0, 0.1874, 0.5], ["Br", "4i", 0.1969, 0, 0.7214], ["Br", "8j", 0.2172, 0.1661, 0.2159]], "relaxed_in": "r²SCAN+rVV10", "starting_structure": "a calculated one from the Alexandria database"}, "ground_state": {"method": "r²SCAN+rVV10", "program": "our DFT code", "energy_above_hull_meV_per_atom": 63, "magnetic_order": "none"}, "notes_on_the_results": {"notes": ["The basins leave out 5% of the cell, where the density is under 0.001 electrons per bohr³."]}, "run_times": {"this_property": ["Our DFT code, r²SCAN+rVV10 single point with Bader charges (11 atoms, 96 k-points): 7 s on 16 vCPUs (AMD EPYC)."]}}